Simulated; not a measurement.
{"formula": "Cu3Ag3Zn2", "space_group": "Pm", "property": "Bader charges", "method": {"name": "r²SCAN, with Bader's analysis of the density", "program": "our DFT code", "known_error": "In our tests on over 100 crystals, our DFT code's and VASP's mean charges of an element differed by 0.01 e in the median, and by about 0.3 e at most, in perchlorates, where our DFT code's match a calculation with all the electrons."}, "notes": ["A Bader charge is not an oxidation state: in a salt it's usually smaller, and in an alloy it also counts how the atoms share the space.", "Our own script averages the atoms' charges, and gives any maximum of the density on a bond between two like atoms of a non-metal or metalloid to those atoms.", "Electrons between the atoms, as in an electride, count as an atom's unless the density has a maximum there."], "values": {"mean_charges_e": {"Cu": 0.01, "Ag": -0.21, "Zn": 0.3}, "mean_basin_volumes_Å3": {"Cu": 12.9, "Ag": 16.6, "Zn": 12.6}}, "structure": {"cell": {"a": 5.402, "b": 4.418, "c": 5.424, "beta": 118.5}, "sites": [["Cu", "1a", 0, 0, 0], ["Cu", "1a", -0.0015, 0, 0.4918], ["Cu", "1b", 0.3048, 0.5, 0.6476], ["Ag", "1a", 0.5029, 0, 0.9799], ["Ag", "1b", 0.3234, 0.5, 0.1615], ["Ag", "1b", 0.8186, 0.5, 0.6699], ["Zn", "1a", 0.4826, 0, 0.4873], ["Zn", "1b", 0.8409, 0.5, 0.1804]], "relaxed_in": "r²SCAN", "starting_structure": "a calculated one from the Open Quantum Materials Database"}, "ground_state": {"method": "r²SCAN", "program": "our DFT code", "energy_above_hull_meV_per_atom": 92, "magnetic_order": "none"}, "run_times": {"this_property": ["Our DFT code, r²SCAN single point with Bader charges (8 atoms, 810 k-points): 40 s on 16 vCPUs (Intel Xeon)."]}}